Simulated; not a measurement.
{"formula": "Li2AgBiF6", "space_group": "R3", "property": "refractive index and optical absorption", "method": {"name": "r²SCAN by independent particles, moved to HSE06's gap, without excitons, local fields, phonons or spin–orbit coupling", "program": "dft", "known_error": "In our tests on 54 crystals with direct gaps over 1.2 eV, it missed the refractive index measured below the gap by 3% on average, while Abbe numbers were about a quarter too high, and absorption near the edge was often only half the measured."}, "notes": ["If p, d or f levels of Bi form a band edge, spin–orbit coupling mixes them, which can brighten a weak or forbidden transition, though not one that parity forbids.", "The onsets share the error of HSE06's gap. In our tests on 56 compounds of Tl, Pb or Bi, HSE06 without spin–orbit coupling missed the measured gap by 0.5 eV on average, and was usually too wide.", "Coordinates of k are in the reciprocal axes of the conventional cell.", "The remaining notes are on the crystal's structure and ground state.", "r²SCAN puts Cu's and Ag's filled d levels too high, so such a compound's gap is typically 1 to 2 eV too narrow, and can close.", "With spin–orbit coupling a gap in r²SCAN is usually too narrow, so it needn't be nearer the real one than the gap without."], "caution": "Some of these results are doubtful; see the notes after them.", "values": {"refractive_index_at_long_wavelengths": 1.68, "electronic_permittivity": 2.82, "refractive_index_at_589_nm": 1.7, "refractive_index_at_589_nm_by_polarisation": {"across c": 1.71, "along c": 1.69}, "birefringence_at_long_wavelengths": 0.019, "birefringence_at_589_nm": 0.021, "abbe_number": 47, "onset_of_direct_absorption_at_1_per_μm_eV": 5.74, "onset_above_band_gap_eV": 0.42, "onset_of_direct_absorption_at_10_per_μm_eV": 6.01, "direct_absorption_at_589_nm_per_μm": 0, "efficiency_of_an_ideal_solar_cell_0.5_μm_thick_by_direct_absorption_percent": 0.0}, "structure": {"cell": {"a": 5.52, "c": 13.46}, "sites": [["Li", "3a", 0, 0, 0], ["Li", "3a", 0, 0, 0.487], ["Ag", "3a", 0, 0, 0.2332], ["Bi", "3a", 0, 0, 0.7156], ["F", "9b", -0.0012, 0.5864, 0.7493], ["F", "9b", 0.0247, 0.442, 0.2608]], "relaxed_in": "r²SCAN", "starting_structure": "a calculated one from the Alexandria database"}, "ground_state": {"method": "r²SCAN", "program": "dft", "energy_above_hull_meV_per_atom": 27, "magnetic_order": "none"}, "notes_on_the_results": {"notes": ["Every transition is moved up by 1.37 eV, which makes the least direct gap 5.44 eV, as in HSE06. The band gap in HSE06 is 5.32 eV, and without phonons nothing is absorbed between the two.", "The transition across r²SCAN's least direct gap, at the zone-boundary point k = (0, 0, 1.5), is weak: its Kane energy 2|p|²/m is 0.08 eV, as a mean over polarisations (0.11 across c and 0.00 along c). That is summed over the 2 transitions within about 0.03 eV of the lowest. The first transition at that point whose mean Kane energy is 1 eV or more lies 1.24 eV higher.", "Direct absorption that is under 1 per μm, but can still matter in a thick piece, begins at the least direct gap of 5.44 eV.", "The polarisations' onsets lie close together: their spread, from where one reaches 1 per μm to where all do, is 0.06 eV.", "Up to 12 eV, the mean ε₂, smoothed by 0.1 eV, has peaks of 0.81 at 6.1 eV, 4.1 at 7.4 eV, 4.1 at 8.6 eV and 2.7 at 10.8 eV.", "Spin–orbit coupling, which is left out, narrows the least direct gap by 0.63 eV, and may move the onsets by as much."]}, "run_times": {"this_property": ["HSE06 single point with band energies (10 atoms, 50 k-points, bands at 3 k-points): 24 s on 16 vCPUs (Intel Xeon).", "r²SCAN single point with independent-particle optics (10 atoms, 5×5×5 k-mesh, 69 bands, k·p interpolation between the k-points): 32 s on 4 vCPUs (Intel Xeon).", "r²SCAN single point with independent-particle optics (10 atoms, 5×5×5 k-mesh, 1 k-point for the optics, 17 empty bands): 19 s on 4 vCPUs (Intel Xeon).", "Together these used 9.8 vCPU-minutes."]}}